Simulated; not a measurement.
{"formula": "C5H5CuN3O5", "space_group": "Pnma", "property": "band gap and magnetic moments under pressure", "method": {"name": "r²SCAN+rVV10, from cells of slightly less and more volume with the shape and atoms relaxed, at 0 K", "program": "dft", "known_error": "In our tests of r²SCAN on nine mostly stiff crystals without moments, the gap's dE/d ln V was on average 1.0 eV from the measured one and its dE/dP 7 meV per GPa, though a soft crystal's error per GPa can be many times that, and those tests say nothing of a magnet's slopes."}, "notes": ["Its molecules, chains or layers are only weakly bound to one another, so the modulus, and any slope per GPa, is rough.", "The remaining notes are on the crystal's structure and ground state.", "Without a U, the gap in r²SCAN+rVV10 of a compound with moments on an open d shell can be several times too narrow.", "r²SCAN+rVV10 can choose the wrong magnetic order, or give one to a crystal that really has none."], "caution": "Some of these results are doubtful; see the notes after them.", "structure": {"cell": {"a": 7.657, "b": 6.66, "c": 14.728}, "sites": [["Cu", "4c", 0.1162, 0.25, 0.1796], ["C", "4c", 0.2837, 0.25, 0.3598], ["C", "8d", 0.0685, 0.6462, 0.2608], ["C", "8d", 0.1294, 0.6459, 0.1075], ["O", "4c", 0.0192, 0.25, 0.5317], ["O", "4c", 0.2361, 0.25, 0.9574], ["O", "4c", 0.2959, 0.25, 0.2741], ["O", "4c", 0.3607, 0.25, 0.0905], ["O", "4c", 0.418, 0.25, 0.4088], ["N", "4c", 0.3717, 0.25, 0.0041], ["N", "8d", 0.1017, 0.5449, 0.1841], ["H", "4c", 0.1553, 0.25, 0.3933], ["H", "8d", 0.0421, 0.5627, 0.3224], ["H", "8d", 0.1515, 0.5612, 0.046]], "relaxed_in": "r²SCAN+rVV10", "starting_structure": "a measured one from the Crystallography Open Database"}, "values": {"gap_slope_with_pressure_meV_per_GPa": null, "gap_slope_with_log_volume_eV": null, "least_direct_gap_slope_with_log_volume_eV": null, "log_moment_slope_with_log_volume": 0.03, "hydrostatic_bulk_modulus_GPa": 32.3}, "ground_state": {"method": "r²SCAN+rVV10", "program": "dft", "energy_above_hull_meV_per_atom": 424, "band_gap_eV": 1.65, "magnetic_order": "antiferromagnetic"}, "notes_on_the_results": {"notes": ["With 2% less and more volume (steps of 0.02 in ln V), and the shape and atoms relaxed, in the same magnetic order, the pressure changes by +0.69 and −0.60 GPa, which is a bulk modulus of 32.3 GPa. Each 1% of volume changes a by 0.52%, b by 0.18% and c by 0.29%.", "The r²SCAN+rVV10 gap changes by +49 meV when squeezed and by −64 meV when stretched. Those make no single slope. The squeezed side alone gives a dE/d ln V of −2.43 eV and the stretched side −3.19, and neither counts as a result.", "The least direct gap changes by +45 meV when squeezed and by −59 meV when stretched. Those make no single slope. The squeezed side alone gives a dE/d ln V of −2.27 eV and the stretched side −2.93, and neither counts as a result.", "The integral of the spin density's size, which is 0.06 μB per atom, changes by −0.07% when squeezed and by +0.06% when stretched, so d ln m/d ln V is 0.03."]}, "run_times": {"this_property": ["r²SCAN+rVV10 relaxation in a fixed cell, 7 runs (152 atoms, 45 k-points, spin-polarised): from 3.3 min (5 steps) to 20 min (8 steps) on 16 vCPUs, summing to 49 min.", "r²SCAN+rVV10 single point with band energies, 3 runs (152 atoms, 45 k-points, bands at 23 k-points, spin-polarised): 2.5 to 4.0 min each on 16 vCPUs, summing to 10 min.", "Together these used 16 vCPU-hours."]}}